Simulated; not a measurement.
{"material": "amorphous Mg₀.₅Ta₀.₅O₁.₂₇N₀.₃₂ on 4H-SiC", "family": "amorphous insulators on GaN and silicon carbide", "design": {"channel": "4H-SiC", "host": "Mg", "guest": "Ta", "share": 0.5, "nitrogen": 0.2}, "what": "one periodic stack of amorphous Mg₀.₅Ta₀.₅O₁.₂₇N₀.₃₂ and 4H-SiC(0001), with two interfaces", "formula": "Mg20Ta20C120H24N14O61Si120", "method": "Quenched from the melt with the learned potential PET-MAD, and partly relaxed in r²SCAN with the channel's inner planes held. The barriers use this stack's line-up, HSE06 edges for the channel, and dielectric-dependent PBE0 edges for the vibrating glass. The channel is two mirrored halves, whose backs are capped with hydrogen and face each other across a gap.", "check_against_measurements": {"summary": "Barriers for holes were compared with 18 photoemission values from three groups, mostly of simple oxides on GaN. A change of insulator within one group's values was 0.63 eV off, against 1.03 eV for predicting no change, but among the metal oxides alone it was hardly better than predicting no change. Barriers for electrons failed the same check (1.6 eV off, no better than no change), and oxynitrides, the interface's own dipole and the other properties are unchecked.", "properties": {"barrier for holes": {"bar": "missed, with an error in a change of 0.63 eV, where 0.5 was allowed and predicting no change gives 1.03", "least_change_taken_as_resolved": "0.65 eV"}}, "failed": {"barrier for electrons": "an error in a change of 1.63 eV, against a bar of 0.50 and 1.60 for predicting no change"}}, "known_limit": "Against 12 measured cases on GaN and SiC, ten of this method's conduction edges were within about 0.8 eV, as often high as low. MgO's was about 3 eV too low, and that of an oxide of Al and Ti 1.5 eV too high. So a change in the barrier for electrons between insulators was no better than predicting none.", "caveats": ["By our own rule, a cell is partly crystallised if its cations' strongest Bragg peak is over half a perfect crystal's. Glassy ones have 0.15 to 0.4 of it, and some lie between.", "The hybrid's gaps of these glasses can miss those of real films by about 2 eV either way. Silica's is 9.9 eV against a measured 8.9 (Afanas'ev and Stesmans, 2000), and MgO's barriers on GaN are 2.3 eV for holes and 0.1 for electrons, against a measured 1.2 and 2.8 (Supardan and colleagues, 2019)."], "why_null": "On GaN, this method put the conduction edge about 3 eV too low for MgO, and 1.5 eV too high for an oxide of Al and Ti, so it gives no barrier for electrons for insulators like those.", "quench_ps": 13.8, "partly_crystallised": false, "strongest_bragg_peak_of_the_cations": 0.341, "barriers_ev": {"electrons": null, "holes": 2.316}, "r2scan_gap_at_one_k_point_ev": 1.62, "largest_force_left_ev_angstrom": 0.139, "structure_from_learned_potential": {"lattice_angstrom": [[9.228, 5.328, 0.0], [-9.228, 5.328, 0.0], [0.0, 0.0, 46.138]], "sites_fractional": [["Si", 0.0007, 0.5005, 0.5939], ["Si", 0.1631, 0.8348, 0.5935], ["Si", 0.9955, 0.9987, 0.5937], ["Si", 0.1668, 0.3356, 0.5928], ["Si", 0.3329, 0.6711, 0.5938], ["Si", 0.3315, 0.1688, 0.5951], ["Si", 0.5015, 0.5035, 0.5929], ["Si", 0.6648, 0.8359, 0.5957], ["Si", 0.504, 0.006, 0.5954], ["Si", 0.6637, 0.3377, 0.5943], ["Si", 0.8311, 0.6677, 0.5931], ["Si", 0.8337, 0.1735, 0.5949], ["C", 0.1652, 0.6683, 0.5803], ["C", 0.334, 0.0022, 0.5815], ["C", 0.1648, 0.1661, 0.5805], ["C", 0.3344, 0.5045, 0.5803], ["C", 0.4994, 0.8376, 0.5807], ["C", 0.4974, 0.3343, 0.5799], ["C", 0.6669, 0.6704, 0.58], ["C", 0.8315, 0.0046, 0.5814], ["C", 0.6672, 0.1715, 0.581], ["C", 0.8335, 0.5013, 0.5806], ["C", 0.9977, 0.8339, 0.5795], ["C", 0.9993, 0.335, 0.5798], ["Si", 0.1663, 0.6669, 0.5394], ["Si", 0.3337, 0.0004, 0.54], ["Si", 0.1663, 0.1662, 0.5396], ["Si", 0.3337, 0.5011, 0.5394], ["Si", 0.5, 0.8343, 0.5399], ["Si", 0.4994, 0.3331, 0.5394], ["Si", 0.6667, 0.6676, 0.5394], ["Si", 0.8328, 0.001, 0.54], ["Si", 0.6667, 0.1673, 0.5398], ["Si", 0.8333, 0.5, 0.5395], ["Si", 0.9995, 0.8333, 0.5391], ["Si", 0.9993, 0.3332, 0.5393], ["C", 0.1667, 0.5, 0.5259], ["C", 0.3333, 0.8333, 0.5259], ["C", 0.1667, 1.0, 0.5259], ["C", 0.3333, 0.3333, 0.5259], ["C", 0.5, 0.6667, 0.5259], ["C", 0.5, 0.1667, 0.5259], ["C", 0.6667, 0.5, 0.5259], ["C", 0.8333, 0.8333, 0.5259], ["C", 0.6667, 1.0, 0.5259], ["C", 0.8333, 0.3333, 0.5259], ["C", 0.0, 0.6667, 0.5259], ["C", 0.0, 0.1667, 0.5259], ["Si", 0.1667, 0.5, 0.4848], ["Si", 0.3333, 0.8333, 0.4848], ["Si", 0.1667, 1.0, 0.4848], ["Si", 0.3333, 0.3333, 0.4848], ["Si", 0.5, 0.6667, 0.4848], ["Si", 0.5, 0.1667, 0.4848], ["Si", 0.6667, 0.5, 0.4848], ["Si", 0.8333, 0.8333, 0.4848], ["Si", 0.6667, 1.0, 0.4848], ["Si", 0.8333, 0.3333, 0.4848], ["Si", 0.0, 0.6667, 0.4848], ["Si", 0.0, 0.1667, 0.4848], ["C", 0.1667, 0.6667, 0.4711], ["C", 0.3333, 0.0, 0.4711], ["C", 0.1667, 0.1667, 0.4711], ["C", 0.3333, 0.5, 0.4711], ["C", 0.5, 0.8333, 0.4711], ["C", 0.5, 0.3333, 0.4711], ["C", 0.6667, 0.6667, 0.4711], ["C", 0.8333, 0.0, 0.4711], ["C", 0.6667, 0.1667, 0.4711], ["C", 0.8333, 0.5, 0.4711], ["C", 0.0, 0.8333, 0.4711], ["C", 0.0, 0.3333, 0.4711], ["Si", 0.1667, 0.6667, 0.4302], ["Si", 0.3333, 0.0, 0.4302], ["Si", 0.1667, 0.1667, 0.4302], ["Si", 0.3333, 0.5, 0.4302], ["Si", 0.5, 0.8333, 0.4302], ["Si", 0.5, 0.3333, 0.4302], ["Si", 0.6667, 0.6667, 0.4302], ["Si", 0.8333, 0.0, 0.4302], ["Si", 0.6667, 0.1667, 0.4302], ["Si", 0.8333, 0.5, 0.4302], ["Si", 0.0, 0.8333, 0.4302], ["Si", 0.0, 0.3333, 0.4302], ["C", 1.0, 0.5, 0.4167], ["C", 0.1667, 0.8333, 0.4167], ["C", 0.0, 0.0, 0.4167], ["C", 0.1667, 0.3333, 0.4167], ["C", 0.3333, 0.6667, 0.4167], ["C", 0.3333, 0.1667, 0.4167], ["C", 0.5, 0.5, 0.4167], ["C", 0.6667, 0.8333, 0.4167], ["C", 0.5, 1.0, 0.4167], ["C", 0.6667, 0.3333, 0.4167], ["C", 0.8333, 0.6667, 0.4167], ["C", 0.8333, 0.1667, 0.4167], ["Si", 1.0, 0.5, 0.3757], ["Si", 0.1667, 0.8333, 0.3757], ["Si", 0.0, 0.0, 0.3757], ["Si", 0.1667, 0.3333, 0.3757], ["Si", 0.3333, 0.6667, 0.3757], ["Si", 0.3333, 0.1667, 0.3757], ["Si", 0.5, 0.5, 0.3757], ["Si", 0.6667, 0.8333, 0.3757], ["Si", 0.5, 1.0, 0.3757], ["Si", 0.6667, 0.3333, 0.3757], ["Si", 0.8333, 0.6667, 0.3757], ["Si", 0.8333, 0.1667, 0.3757], ["C", 0.1667, 0.6667, 0.362], ["C", 0.3333, 0.0, 0.362], ["C", 0.1667, 0.1667, 0.362], ["C", 0.3333, 0.5, 0.362], ["C", 0.5, 0.8333, 0.362], ["C", 0.5, 0.3333, 0.362], ["C", 0.6667, 0.6667, 0.362], ["C", 0.8333, 0.0, 0.362], ["C", 0.6667, 0.1667, 0.362], ["C", 0.8333, 0.5, 0.362], ["C", 0.0, 0.8333, 0.362], ["C", 0.0, 0.3333, 0.362], ["H", 0.1667, 0.6667, 0.3388], ["H", 0.3333, 0.0, 0.3388], ["H", 0.1667, 0.1667, 0.3388], ["H", 0.3333, 0.5, 0.3388], ["H", 0.5, 0.8333, 0.3388], ["H", 0.5, 0.3333, 0.3388], ["H", 0.6667, 0.6667, 0.3388], ["H", 0.8333, 0.0, 0.3388], ["H", 0.6667, 0.1667, 0.3388], ["H", 0.8333, 0.5, 0.3388], ["H", 0.0, 0.8333, 0.3388], ["H", 0.0, 0.3333, 0.3388], ["Si", 0.0007, 0.5004, 0.9998], ["Si", 0.1697, 0.8378, 0.9979], ["Si", 0.0028, 0.0041, 0.999], ["Si", 0.167, 0.3366, 0.0005], ["Si", 0.3392, 0.6718, 0.9987], ["Si", 0.3355, 0.1718, 0.9999], ["Si", 0.5024, 0.5029, 0.0005], ["Si", 0.6732, 0.8359, 0.0011], ["Si", 0.5017, 0.0032, 0.9993], ["Si", 0.6639, 0.3346, 0.9998], ["Si", 0.8377, 0.6705, 0.0003], ["Si", 0.8363, 0.1709, 0.9997], ["C", 0.1692, 0.6699, 0.0119], ["C", 0.3345, 0.0023, 0.013], ["C", 0.1677, 0.1692, 0.0136], ["C", 0.3358, 0.5038, 0.0134], ["C", 0.5049, 0.8374, 0.0133], ["C", 0.5006, 0.3363, 0.0144], ["C", 0.6707, 0.6686, 0.014], ["C", 0.8366, 0.0038, 0.0134], ["C", 0.6678, 0.1693, 0.013], ["C", 0.8343, 0.5021, 0.0131], ["C", 0.003, 0.8363, 0.0129], ["C", 0.0009, 0.3363, 0.0145], ["Si", 0.1672, 0.6674, 0.0537], ["Si", 0.3333, 0.0002, 0.0541], ["Si", 0.1667, 0.1669, 0.0544], ["Si", 0.3337, 0.5007, 0.0544], ["Si", 0.5007, 0.8341, 0.0543], ["Si", 0.4999, 0.3337, 0.0548], ["Si", 0.6674, 0.6668, 0.0549], ["Si", 0.8341, 0.001, 0.0544], ["Si", 0.6667, 0.167, 0.0542], ["Si", 0.8335, 0.5003, 0.0544], ["Si", 0.0009, 0.834, 0.0542], ["Si", 0.0001, 0.3339, 0.0548], ["C", 0.1667, 0.5, 0.0681], ["C", 0.3333, 0.8333, 0.0681], ["C", 0.1667, 1.0, 0.0681], ["C", 0.3333, 0.3333, 0.0681], ["C", 0.5, 0.6667, 0.0681], ["C", 0.5, 0.1667, 0.0681], ["C", 0.6667, 0.5, 0.0681], ["C", 0.8333, 0.8333, 0.0681], ["C", 0.6667, 1.0, 0.0681], ["C", 0.8333, 0.3333, 0.0681], ["C", 0.0, 0.6667, 0.0681], ["C", 0.0, 0.1667, 0.0681], ["Si", 0.1667, 0.5, 0.1091], ["Si", 0.3333, 0.8333, 0.1091], ["Si", 0.1667, 1.0, 0.1091], ["Si", 0.3333, 0.3333, 0.1091], ["Si", 0.5, 0.6667, 0.1091], ["Si", 0.5, 0.1667, 0.1091], ["Si", 0.6667, 0.5, 0.1091], ["Si", 0.8333, 0.8333, 0.1091], ["Si", 0.6667, 1.0, 0.1091], ["Si", 0.8333, 0.3333, 0.1091], ["Si", 0.0, 0.6667, 0.1091], ["Si", 0.0, 0.1667, 0.1091], ["C", 0.1667, 0.6667, 0.1228], ["C", 0.3333, 0.0, 0.1228], ["C", 0.1667, 0.1667, 0.1228], ["C", 0.3333, 0.5, 0.1228], ["C", 0.5, 0.8333, 0.1228], ["C", 0.5, 0.3333, 0.1228], ["C", 0.6667, 0.6667, 0.1228], ["C", 0.8333, 0.0, 0.1228], ["C", 0.6667, 0.1667, 0.1228], ["C", 0.8333, 0.5, 0.1228], ["C", 0.0, 0.8333, 0.1228], ["C", 0.0, 0.3333, 0.1228], ["Si", 0.1667, 0.6667, 0.1637], ["Si", 0.3333, 0.0, 0.1637], ["Si", 0.1667, 0.1667, 0.1637], ["Si", 0.3333, 0.5, 0.1637], ["Si", 0.5, 0.8333, 0.1637], ["Si", 0.5, 0.3333, 0.1637], ["Si", 0.6667, 0.6667, 0.1637], ["Si", 0.8333, 0.0, 0.1637], ["Si", 0.6667, 0.1667, 0.1637], ["Si", 0.8333, 0.5, 0.1637], ["Si", 0.0, 0.8333, 0.1637], ["Si", 0.0, 0.3333, 0.1637], ["C", 1.0, 0.5, 0.1772], ["C", 0.1667, 0.8333, 0.1772], ["C", 0.0, 0.0, 0.1772], ["C", 0.1667, 0.3333, 0.1772], ["C", 0.3333, 0.6667, 0.1772], ["C", 0.3333, 0.1667, 0.1772], ["C", 0.5, 0.5, 0.1772], ["C", 0.6667, 0.8333, 0.1772], ["C", 0.5, 1.0, 0.1772], ["C", 0.6667, 0.3333, 0.1772], ["C", 0.8333, 0.6667, 0.1772], ["C", 0.8333, 0.1667, 0.1772], ["Si", 1.0, 0.5, 0.2183], ["Si", 0.1667, 0.8333, 0.2183], ["Si", 0.0, 0.0, 0.2183], ["Si", 0.1667, 0.3333, 0.2183], ["Si", 0.3333, 0.6667, 0.2183], ["Si", 0.3333, 0.1667, 0.2183], ["Si", 0.5, 0.5, 0.2183], ["Si", 0.6667, 0.8333, 0.2183], ["Si", 0.5, 1.0, 0.2183], ["Si", 0.6667, 0.3333, 0.2183], ["Si", 0.8333, 0.6667, 0.2183], ["Si", 0.8333, 0.1667, 0.2183], ["C", 0.1667, 0.6667, 0.232], ["C", 0.3333, 0.0, 0.232], ["C", 0.1667, 0.1667, 0.232], ["C", 0.3333, 0.5, 0.232], ["C", 0.5, 0.8333, 0.232], ["C", 0.5, 0.3333, 0.232], ["C", 0.6667, 0.6667, 0.232], ["C", 0.8333, 0.0, 0.232], ["C", 0.6667, 0.1667, 0.232], ["C", 0.8333, 0.5, 0.232], ["C", 0.0, 0.8333, 0.232], ["C", 0.0, 0.3333, 0.232], ["H", 0.1667, 0.6667, 0.2551], ["H", 0.3333, 0.0, 0.2551], ["H", 0.1667, 0.1667, 0.2551], ["H", 0.3333, 0.5, 0.2551], ["H", 0.5, 0.8333, 0.2551], ["H", 0.5, 0.3333, 0.2551], ["H", 0.6667, 0.6667, 0.2551], ["H", 0.8333, 0.0, 0.2551], ["H", 0.6667, 0.1667, 0.2551], ["H", 0.8333, 0.5, 0.2551], ["H", 0.0, 0.8333, 0.2551], ["H", 0.0, 0.3333, 0.2551], ["O", 0.0475, 0.4067, 0.8545], ["O", 0.7513, 0.3243, 0.8098], ["O", 0.1041, 0.1497, 0.7413], ["Ta", 0.0363, 0.0761, 0.7026], ["Mg", 0.0173, 0.8574, 0.9396], ["Ta", 0.4805, 0.3315, 0.9356], ["O", 0.772, 0.6987, 0.6798], ["O", 0.2741, 0.3257, 0.8555], ["Ta", 0.0121, 0.2164, 0.7729], ["O", 0.0134, 0.495, 0.6296], ["N", 0.8473, 0.5438, 0.8657], ["O", 0.1433, 0.024, 0.9104], ["Mg", 0.918, 0.4892, 0.7725], ["Mg", 0.3431, 0.0137, 0.9428], ["N", 0.658, 0.7643, 0.7497], ["O", 0.3589, 0.6838, 0.9636], ["O", 0.5186, 0.0224, 0.6314], ["Ta", 0.0512, 0.7716, 0.8183], ["O", 0.0183, 0.3838, 0.7636], ["N", 0.3446, 0.1866, 0.963], ["O", 0.9412, 0.1875, 0.8122], ["O", 0.52, 0.3333, 0.8385], ["O", 0.5059, 0.4976, 0.6283], ["N", 0.5161, 0.5137, 0.9629], ["Mg", 0.3225, 0.3288, 0.6522], ["O", 0.0152, 0.6853, 0.6775], ["O", 0.9845, 0.4873, 0.9639], ["Mg", 0.7207, 0.6742, 0.7826], ["Mg", 0.9544, 0.0048, 0.8954], ["Mg", 0.9403, 0.502, 0.7002], ["O", 0.4863, 0.4206, 0.6794], ["O", 0.9814, 0.9689, 0.6286], ["O", 0.5392, 0.5146, 0.8023], ["Ta", 0.6657, 0.6619, 0.9389], ["N", 0.1563, 0.3413, 0.9638], ["O", 0.8493, 0.183, 0.9646], ["Mg", 0.5068, 0.8355, 0.6536], ["Ta", 0.1888, 0.6954, 0.6582], ["Mg", 0.7735, 0.0449, 0.8349], ["N", 0.584, 0.8909, 0.8075], ["O", 0.0104, 0.1987, 0.9103], ["O", 0.0076, 0.0039, 0.9637], ["Ta", 0.8784, 0.4094, 0.8446], ["Ta", 0.4635, 0.4757, 0.8409], ["Mg", 0.3282, 0.5197, 0.9395], ["N", 0.4865, 0.1735, 0.9079], ["O", 0.195, 0.2636, 0.7907], ["O", 0.5515, 0.7685, 0.6902], ["O", 0.8426, 0.6759, 0.963], ["O", 0.6362, 0.9923, 0.9103], ["N", 0.118, 0.9888, 0.6803], ["O", 0.2513, 0.9762, 0.7361], ["Ta", 0.6627, 0.1717, 0.9002], ["Ta", 0.9933, 0.8306, 0.6546], ["O", 0.1226, 0.5118, 0.68], ["O", 0.8302, 0.7149, 0.8212], ["Ta", 0.0666, 0.8213, 0.7432], ["O", 0.7362, 0.5012, 0.7717], ["O", 0.8059, 0.9245, 0.8637], ["O", 0.038, 0.8487, 0.8553], ["O", 0.6545, 0.8348, 0.63], ["Ta", 0.5993, 0.3606, 0.7978], ["Ta", 0.6516, 0.5068, 0.6584], ["O", 0.4582, 0.2167, 0.777], ["Mg", 0.1621, 0.1722, 0.9413], ["Ta", 0.6343, 0.9173, 0.7658], ["Ta", 0.4048, 0.7735, 0.8279], ["Mg", 0.8206, 0.4832, 0.943], ["O", 0.536, 0.6995, 0.9176], ["O", 0.8387, 0.2007, 0.6314], ["O", 0.833, 0.9929, 0.696], ["O", 0.3309, 0.1704, 0.6305], ["Ta", 0.8301, 0.7145, 0.8642], ["Ta", 0.0062, 0.3338, 0.9395], ["O", 0.4943, 0.996, 0.9638], ["O", 0.4571, 0.8258, 0.8646], ["O", 0.1096, 0.2503, 0.6824], ["N", 0.3321, 0.8425, 0.6787], ["Mg", 0.1438, 0.3399, 0.826], ["N", 0.1495, 0.8302, 0.6311], ["N", 0.1648, 0.3394, 0.6292], ["O", 0.826, 0.6643, 0.629], ["O", 0.8203, 0.076, 0.7594], ["O", 0.608, 0.6276, 0.8628], ["O", 0.1712, 0.8495, 0.962], ["O", 0.0052, 0.6227, 0.7383], ["O", 0.8212, 0.327, 0.918], ["Mg", 0.345, 0.0224, 0.654], ["O", 0.8481, 0.7857, 0.9071], ["O", 0.8605, 0.2803, 0.6832], ["N", 0.3403, 0.3488, 0.9135], ["O", 0.2548, 0.8156, 0.8201], ["O", 0.9337, 0.861, 0.7262], ["Mg", 0.6173, 0.8272, 0.8845], ["O", 0.7411, 0.4226, 0.6826], ["Ta", 0.7113, 0.7954, 0.7077], ["Mg", 0.2555, 0.1381, 0.7665], ["Mg", 0.307, 0.1756, 0.8869], ["O", 0.6803, 0.824, 0.9651], ["O", 0.1523, 0.4885, 0.9164], ["Mg", 0.1695, 0.3686, 0.8875], ["O", 0.5099, 0.946, 0.7444], ["O", 0.3277, 0.6849, 0.6296], ["O", 0.3458, 0.5701, 0.8273], ["O", 0.5218, 0.1337, 0.6831], ["O", 0.9891, 0.5702, 0.8127], ["O", 0.6543, 0.3415, 0.9647], ["O", 0.7415, 0.2061, 0.8609], ["Mg", 0.413, 0.9788, 0.7131], ["Mg", 0.5309, 0.8549, 0.9449], ["N", 0.6607, 0.3498, 0.6316], ["Ta", 0.0298, 0.3422, 0.6551], ["Ta", 0.6888, 0.2362, 0.6612], ["N", 0.0603, 0.8666, 0.7832], ["O", 0.6721, 0.5055, 0.9194]]}, "structure_after_r2scan": {"lattice_angstrom": [[9.228, 5.328, 0.0], [-9.228, 5.328, 0.0], [0.0, 0.0, 46.138]], "sites_fractional": [["Si", 0.9996, 0.497, 0.5939], ["Si", 0.1626, 0.8316, 0.5935], ["Si", 0.9955, 0.9957, 0.5937], ["Si", 0.1658, 0.3319, 0.5933], ["Si", 0.3319, 0.6679, 0.5935], ["Si", 0.3311, 0.1652, 0.5949], ["Si", 0.5002, 0.5003, 0.5928], ["Si", 0.6642, 0.8327, 0.5958], ["Si", 0.504, 0.003, 0.5951], ["Si", 0.6625, 0.3343, 0.594], ["Si", 0.8298, 0.6645, 0.5929], ["Si", 0.8328, 0.1697, 0.5941], ["C", 0.1643, 0.6655, 0.5804], ["C", 0.3336, 0.9991, 0.5816], ["C", 0.1643, 0.1634, 0.5806], ["C", 0.3331, 0.5014, 0.5805], ["C", 0.4991, 0.8347, 0.5808], ["C", 0.4964, 0.3316, 0.5799], ["C", 0.6658, 0.6676, 0.5801], ["C", 0.8312, 0.0012, 0.5815], ["C", 0.6666, 0.1687, 0.5808], ["C", 0.8328, 0.4987, 0.5808], ["C", 0.9972, 0.831, 0.5796], ["C", 0.9989, 0.3323, 0.5798], ["Si", 0.1661, 0.6664, 0.5394], ["Si", 0.3336, 0.9998, 0.5399], ["Si", 0.1662, 0.1658, 0.5396], ["Si", 0.3334, 0.5004, 0.5394], ["Si", 0.4999, 0.8337, 0.5398], ["Si", 0.4992, 0.3326, 0.5393], ["Si", 0.6665, 0.6671, 0.5394], ["Si", 0.8328, 0.0003, 0.5399], ["Si", 0.6666, 0.1669, 0.5396], ["Si", 0.8333, 0.4996, 0.5395], ["Si", 0.9995, 0.8327, 0.5391], ["Si", 0.9995, 0.3328, 0.5392], ["C", 0.1667, 0.5, 0.5259], ["C", 0.3333, 0.8333, 0.5259], ["C", 0.1667, 1.0, 0.5259], ["C", 0.3333, 0.3333, 0.5259], ["C", 0.5, 0.6667, 0.5259], ["C", 0.5, 0.1667, 0.5259], ["C", 0.6667, 0.5, 0.5259], ["C", 0.8333, 0.8333, 0.5259], ["C", 0.6667, 1.0, 0.5259], ["C", 0.8333, 0.3333, 0.5259], ["C", 0.0, 0.6667, 0.5259], ["C", 0.0, 0.1667, 0.5259], ["Si", 0.1667, 0.5, 0.4848], ["Si", 0.3333, 0.8333, 0.4848], ["Si", 0.1667, 1.0, 0.4848], ["Si", 0.3333, 0.3333, 0.4848], ["Si", 0.5, 0.6667, 0.4848], ["Si", 0.5, 0.1667, 0.4848], ["Si", 0.6667, 0.5, 0.4848], ["Si", 0.8333, 0.8333, 0.4848], ["Si", 0.6667, 1.0, 0.4848], ["Si", 0.8333, 0.3333, 0.4848], ["Si", 0.0, 0.6667, 0.4848], ["Si", 0.0, 0.1667, 0.4848], ["C", 0.1667, 0.6667, 0.4711], ["C", 0.3333, 0.0, 0.4711], ["C", 0.1667, 0.1667, 0.4711], ["C", 0.3333, 0.5, 0.4711], ["C", 0.5, 0.8333, 0.4711], ["C", 0.5, 0.3333, 0.4711], ["C", 0.6667, 0.6667, 0.4711], ["C", 0.8333, 0.0, 0.4711], ["C", 0.6667, 0.1667, 0.4711], ["C", 0.8333, 0.5, 0.4711], ["C", 0.0, 0.8333, 0.4711], ["C", 0.0, 0.3333, 0.4711], ["Si", 0.1667, 0.6667, 0.4302], ["Si", 0.3333, 0.0, 0.4302], ["Si", 0.1667, 0.1667, 0.4302], ["Si", 0.3333, 0.5, 0.4302], ["Si", 0.5, 0.8333, 0.4302], ["Si", 0.5, 0.3333, 0.4302], ["Si", 0.6667, 0.6667, 0.4302], ["Si", 0.8333, 0.0, 0.4302], ["Si", 0.6667, 0.1667, 0.4302], ["Si", 0.8333, 0.5, 0.4302], ["Si", 0.0, 0.8333, 0.4302], ["Si", 0.0, 0.3333, 0.4302], ["C", 1.0, 0.5, 0.4167], ["C", 0.1667, 0.8333, 0.4167], ["C", 0.0, 0.0, 0.4167], ["C", 0.1667, 0.3333, 0.4167], ["C", 0.3333, 0.6667, 0.4167], ["C", 0.3333, 0.1667, 0.4167], ["C", 0.5, 0.5, 0.4167], ["C", 0.6667, 0.8333, 0.4167], ["C", 0.5, 1.0, 0.4167], ["C", 0.6667, 0.3333, 0.4167], ["C", 0.8333, 0.6667, 0.4167], ["C", 0.8333, 0.1667, 0.4167], ["Si", 1.0, 0.5, 0.3757], ["Si", 0.1667, 0.8333, 0.3757], ["Si", 0.0, 0.0, 0.3757], ["Si", 0.1667, 0.3333, 0.3757], ["Si", 0.3333, 0.6667, 0.3757], ["Si", 0.3333, 0.1667, 0.3757], ["Si", 0.5, 0.5, 0.3757], ["Si", 0.6667, 0.8333, 0.3757], ["Si", 0.5, 1.0, 0.3757], ["Si", 0.6667, 0.3333, 0.3757], ["Si", 0.8333, 0.6667, 0.3757], ["Si", 0.8333, 0.1667, 0.3757], ["C", 0.1667, 0.6667, 0.362], ["C", 0.3333, 0.0, 0.362], ["C", 0.1667, 0.1667, 0.362], ["C", 0.3333, 0.5, 0.362], ["C", 0.5, 0.8333, 0.362], ["C", 0.5, 0.3333, 0.362], ["C", 0.6667, 0.6667, 0.362], ["C", 0.8333, 0.0, 0.362], ["C", 0.6667, 0.1667, 0.362], ["C", 0.8333, 0.5, 0.362], ["C", 0.0, 0.8333, 0.362], ["C", 0.0, 0.3333, 0.362], ["H", 0.1667, 0.6667, 0.3388], ["H", 0.3333, 0.0, 0.3388], ["H", 0.1667, 0.1667, 0.3388], ["H", 0.3333, 0.5, 0.3388], ["H", 0.5, 0.8333, 0.3388], ["H", 0.5, 0.3333, 0.3388], ["H", 0.6667, 0.6667, 0.3388], ["H", 0.8333, 0.0, 0.3388], ["H", 0.6667, 0.1667, 0.3388], ["H", 0.8333, 0.5, 0.3388], ["H", 0.0, 0.8333, 0.3388], ["H", 0.0, 0.3333, 0.3388], ["Si", 0.9993, 0.4973, 0.9999], ["Si", 0.1682, 0.8343, 0.9983], ["Si", 0.0013, 0.0007, 0.9993], ["Si", 0.1652, 0.3329, 0.0007], ["Si", 0.3373, 0.6683, 0.9989], ["Si", 0.3345, 0.1683, 0.0002], ["Si", 0.5005, 0.4989, 0.0009], ["Si", 0.672, 0.8328, 0.0012], ["Si", 0.5007, 0.9997, 0.9996], ["Si", 0.6626, 0.3312, 0.0002], ["Si", 0.8365, 0.6676, 0.0007], ["Si", 0.8346, 0.1675, 1.0], ["C", 0.1678, 0.6667, 0.0119], ["C", 0.3337, 0.9995, 0.0131], ["C", 0.1667, 0.1663, 0.0137], ["C", 0.3342, 0.5007, 0.0134], ["C", 0.5037, 0.8342, 0.0133], ["C", 0.4996, 0.3334, 0.0145], ["C", 0.6692, 0.6656, 0.0141], ["C", 0.8354, 0.0009, 0.0134], ["C", 0.6667, 0.1664, 0.0131], ["C", 0.8333, 0.4994, 0.0131], ["C", 0.0018, 0.8337, 0.0131], ["C", 0.9996, 0.3336, 0.0145], ["Si", 0.1669, 0.6666, 0.0538], ["Si", 0.3331, 0.9997, 0.0542], ["Si", 0.1665, 0.1664, 0.0544], ["Si", 0.3333, 0.5, 0.0544], ["Si", 0.5007, 0.8336, 0.0543], ["Si", 0.4996, 0.3332, 0.0549], ["Si", 0.6671, 0.6662, 0.0549], ["Si", 0.8338, 0.0004, 0.0544], ["Si", 0.6665, 0.1664, 0.0543], ["Si", 0.8333, 0.4998, 0.0544], ["Si", 0.0006, 0.8335, 0.0543], ["Si", 0.9998, 0.3334, 0.0548], ["C", 0.1667, 0.5, 0.0681], ["C", 0.3333, 0.8333, 0.0681], ["C", 0.1667, 1.0, 0.0681], ["C", 0.3333, 0.3333, 0.0681], ["C", 0.5, 0.6667, 0.0681], ["C", 0.5, 0.1667, 0.0681], ["C", 0.6667, 0.5, 0.0681], ["C", 0.8333, 0.8333, 0.0681], ["C", 0.6667, 1.0, 0.0681], ["C", 0.8333, 0.3333, 0.0681], ["C", 0.0, 0.6667, 0.0681], ["C", 0.0, 0.1667, 0.0681], ["Si", 0.1667, 0.5, 0.1091], ["Si", 0.3333, 0.8333, 0.1091], ["Si", 0.1667, 1.0, 0.1091], ["Si", 0.3333, 0.3333, 0.1091], ["Si", 0.5, 0.6667, 0.1091], ["Si", 0.5, 0.1667, 0.1091], ["Si", 0.6667, 0.5, 0.1091], ["Si", 0.8333, 0.8333, 0.1091], ["Si", 0.6667, 1.0, 0.1091], ["Si", 0.8333, 0.3333, 0.1091], ["Si", 0.0, 0.6667, 0.1091], ["Si", 0.0, 0.1667, 0.1091], ["C", 0.1667, 0.6667, 0.1228], ["C", 0.3333, 0.0, 0.1228], ["C", 0.1667, 0.1667, 0.1228], ["C", 0.3333, 0.5, 0.1228], ["C", 0.5, 0.8333, 0.1228], ["C", 0.5, 0.3333, 0.1228], ["C", 0.6667, 0.6667, 0.1228], ["C", 0.8333, 0.0, 0.1228], ["C", 0.6667, 0.1667, 0.1228], ["C", 0.8333, 0.5, 0.1228], ["C", 0.0, 0.8333, 0.1228], ["C", 0.0, 0.3333, 0.1228], ["Si", 0.1667, 0.6667, 0.1637], ["Si", 0.3333, 0.0, 0.1637], ["Si", 0.1667, 0.1667, 0.1637], ["Si", 0.3333, 0.5, 0.1637], ["Si", 0.5, 0.8333, 0.1637], ["Si", 0.5, 0.3333, 0.1637], ["Si", 0.6667, 0.6667, 0.1637], ["Si", 0.8333, 0.0, 0.1637], ["Si", 0.6667, 0.1667, 0.1637], ["Si", 0.8333, 0.5, 0.1637], ["Si", 0.0, 0.8333, 0.1637], ["Si", 0.0, 0.3333, 0.1637], ["C", 1.0, 0.5, 0.1772], ["C", 0.1667, 0.8333, 0.1772], ["C", 0.0, 0.0, 0.1772], ["C", 0.1667, 0.3333, 0.1772], ["C", 0.3333, 0.6667, 0.1772], ["C", 0.3333, 0.1667, 0.1772], ["C", 0.5, 0.5, 0.1772], ["C", 0.6667, 0.8333, 0.1772], ["C", 0.5, 1.0, 0.1772], ["C", 0.6667, 0.3333, 0.1772], ["C", 0.8333, 0.6667, 0.1772], ["C", 0.8333, 0.1667, 0.1772], ["Si", 1.0, 0.5, 0.2183], ["Si", 0.1667, 0.8333, 0.2183], ["Si", 0.0, 0.0, 0.2183], ["Si", 0.1667, 0.3333, 0.2183], ["Si", 0.3333, 0.6667, 0.2183], ["Si", 0.3333, 0.1667, 0.2183], ["Si", 0.5, 0.5, 0.2183], ["Si", 0.6667, 0.8333, 0.2183], ["Si", 0.5, 1.0, 0.2183], ["Si", 0.6667, 0.3333, 0.2183], ["Si", 0.8333, 0.6667, 0.2183], ["Si", 0.8333, 0.1667, 0.2183], ["C", 0.1667, 0.6667, 0.232], ["C", 0.3333, 0.0, 0.232], ["C", 0.1667, 0.1667, 0.232], ["C", 0.3333, 0.5, 0.232], ["C", 0.5, 0.8333, 0.232], ["C", 0.5, 0.3333, 0.232], ["C", 0.6667, 0.6667, 0.232], ["C", 0.8333, 0.0, 0.232], ["C", 0.6667, 0.1667, 0.232], ["C", 0.8333, 0.5, 0.232], ["C", 0.0, 0.8333, 0.232], ["C", 0.0, 0.3333, 0.232], ["H", 0.1667, 0.6667, 0.2551], ["H", 0.3333, 0.0, 0.2551], ["H", 0.1667, 0.1667, 0.2551], ["H", 0.3333, 0.5, 0.2551], ["H", 0.5, 0.8333, 0.2551], ["H", 0.5, 0.3333, 0.2551], ["H", 0.6667, 0.6667, 0.2551], ["H", 0.8333, 0.0, 0.2551], ["H", 0.6667, 0.1667, 0.2551], ["H", 0.8333, 0.5, 0.2551], ["H", 0.0, 0.8333, 0.2551], ["H", 0.0, 0.3333, 0.2551], ["O", 0.0421, 0.3912, 0.8547], ["O", 0.7382, 0.2963, 0.8109], ["O", 0.0972, 0.1273, 0.7424], ["Ta", 0.0207, 0.0586, 0.704], ["Mg", 0.0146, 0.851, 0.9403], ["Ta", 0.4768, 0.3224, 0.9358], ["O", 0.7645, 0.6819, 0.6806], ["O", 0.2651, 0.3015, 0.8563], ["Ta", 0.0053, 0.1915, 0.7743], ["O", 0.0109, 0.4887, 0.6298], ["N", 0.843, 0.5286, 0.865], ["O", 0.1378, 0.0146, 0.9103], ["Mg", 0.9044, 0.4617, 0.7717], ["Mg", 0.341, 0.0058, 0.9436], ["N", 0.6412, 0.7352, 0.7501], ["O", 0.3561, 0.6773, 0.9638], ["O", 0.5199, 0.0188, 0.6315], ["Ta", 0.0364, 0.7462, 0.8176], ["O", 0.0095, 0.3579, 0.7649], ["N", 0.3416, 0.1797, 0.9631], ["O", 0.934, 0.1672, 0.8137], ["O", 0.5125, 0.3102, 0.8397], ["O", 0.5039, 0.4922, 0.6283], ["N", 0.512, 0.5056, 0.963], ["Mg", 0.3249, 0.323, 0.6513], ["O", 0.0131, 0.6782, 0.6773], ["O", 0.9821, 0.4812, 0.9639], ["Mg", 0.7016, 0.6408, 0.7824], ["Mg", 0.9492, 0.9946, 0.8952], ["Mg", 0.9329, 0.4893, 0.6988], ["O", 0.4824, 0.4101, 0.6796], ["O", 0.9828, 0.9649, 0.6288], ["O", 0.5244, 0.484, 0.8027], ["Ta", 0.6613, 0.6529, 0.9397], ["N", 0.1546, 0.3355, 0.9638], ["O", 0.8466, 0.1777, 0.9647], ["Mg", 0.5038, 0.824, 0.6534], ["Ta", 0.1862, 0.6856, 0.6581], ["Mg", 0.7609, 0.0257, 0.8349], ["N", 0.5712, 0.866, 0.8077], ["O", 0.0057, 0.1892, 0.9107], ["O", 0.0052, 0.9986, 0.964], ["Ta", 0.8727, 0.3916, 0.8444], ["Ta", 0.4549, 0.4525, 0.8417], ["Mg", 0.326, 0.5129, 0.9396], ["N", 0.4844, 0.1643, 0.9084], ["O", 0.1844, 0.2323, 0.7927], ["O", 0.5406, 0.7471, 0.6898], ["O", 0.8397, 0.6707, 0.9633], ["O", 0.6336, 0.9816, 0.9108], ["N", 0.1051, 0.9754, 0.6816], ["O", 0.2441, 0.9518, 0.7354], ["Ta", 0.6602, 0.1615, 0.9008], ["Ta", 0.9909, 0.8231, 0.6538], ["O", 0.1182, 0.5011, 0.6799], ["O", 0.8209, 0.6932, 0.8204], ["Ta", 0.0581, 0.7996, 0.742], ["O", 0.7199, 0.4698, 0.772], ["O", 0.798, 0.908, 0.8634], ["O", 0.0289, 0.8331, 0.854], ["O", 0.6547, 0.8303, 0.6302], ["Ta", 0.5852, 0.3296, 0.7986], ["Ta", 0.6469, 0.4961, 0.658], ["O", 0.4432, 0.1806, 0.779], ["Mg", 0.1591, 0.1643, 0.9415], ["Ta", 0.6234, 0.8913, 0.7662], ["Ta", 0.3927, 0.7493, 0.8285], ["Mg", 0.8169, 0.475, 0.9432], ["O", 0.5316, 0.689, 0.9178], ["O", 0.8365, 0.1947, 0.6309], ["O", 0.816, 0.9723, 0.6982], ["O", 0.3297, 0.1632, 0.6304], ["Ta", 0.8243, 0.6999, 0.8646], ["Ta", 0.0045, 0.3274, 0.9399], ["O", 0.4934, 0.9902, 0.9641], ["O", 0.4498, 0.8094, 0.8647], ["O", 0.0858, 0.232, 0.6838], ["N", 0.3297, 0.8314, 0.6787], ["Mg", 0.1357, 0.3159, 0.8271], ["N", 0.149, 0.8253, 0.6314], ["N", 0.163, 0.3312, 0.6301], ["O", 0.8234, 0.6594, 0.6291], ["O", 0.8154, 0.0429, 0.7622], ["O", 0.602, 0.6066, 0.8628], ["O", 0.1688, 0.8443, 0.9625], ["O", 0.9925, 0.5992, 0.7379], ["O", 0.8174, 0.3192, 0.9182], ["Mg", 0.3431, 0.0127, 0.6534], ["O", 0.8455, 0.7747, 0.9064], ["O", 0.8512, 0.2677, 0.683], ["N", 0.3385, 0.3413, 0.9133], ["O", 0.2385, 0.7844, 0.8215], ["O", 0.921, 0.8412, 0.7277], ["Mg", 0.6121, 0.8158, 0.8848], ["O", 0.734, 0.4101, 0.682], ["Ta", 0.6981, 0.7725, 0.7079], ["Mg", 0.24, 0.1001, 0.7684], ["Mg", 0.3026, 0.1631, 0.8871], ["O", 0.6787, 0.8186, 0.9651], ["O", 0.1487, 0.4801, 0.9162], ["Mg", 0.167, 0.3582, 0.888], ["O", 0.5125, 0.9324, 0.7434], ["O", 0.3256, 0.6788, 0.6294], ["O", 0.3381, 0.5468, 0.8287], ["O", 0.517, 0.1228, 0.683], ["O", 0.9739, 0.5438, 0.8115], ["O", 0.6514, 0.3358, 0.9651], ["O", 0.7344, 0.1895, 0.8615], ["Mg", 0.4117, 0.9671, 0.7129], ["Mg", 0.5275, 0.8469, 0.9453], ["N", 0.6574, 0.3426, 0.6314], ["Ta", 0.0243, 0.3307, 0.655], ["Ta", 0.6817, 0.2229, 0.6602], ["N", 0.0614, 0.8469, 0.7824], ["O", 0.6682, 0.4974, 0.9197]]}, "definitions": "The barrier for holes is the channel's valence edge less the insulator's, and that for electrons is the insulator's conduction edge less the channel's. By our own rule, the glass's valence edge passes over one filled level for every 20 anions, which in oxides usually puts it 0.2 to 0.7 eV under the highest, and with nitrogen can put it further. Its conduction edge passes over up to as many empty levels that are spread over fewer than ten atoms.", "run_times": ["r²SCAN and HSE06 on the channel's crystal (8 atoms): 8 s on 16 vCPUs (Intel Xeon).", "melt, quench and vibrations of the glass with PET-MAD, 6 runs (109 atoms): 1,885 to 2,444 s each on 4 vCPUs (AMD EPYC).", "r²SCAN relaxation of the glass in the DFT code, 6 runs (109 atoms): 265 to 553 s each on 16 vCPUs (Intel Xeon).", "levels of the glass in the DFT code, once with HSE06 and twice with dielectric-dependent PBE0, 6 runs (109 atoms): 301 to 1,048 s each on 16 vCPUs (Intel Xeon).", "melt and quench of the insulator on the channel with PET-MAD, 10 runs (283 atoms): 1,303 to 3,992 s each on 16 vCPUs (AMD EPYC).", "r²SCAN relaxation of the stack in the DFT code, 10 runs (379 atoms): 223 to 575 s each on 16 vCPUs (Intel Xeon)."]}